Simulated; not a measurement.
{"formula": "C15H16O5", "space_group": "P-1", "property": "relaxed structure and formation energy", "method": {"name": "r²SCAN+rVV10", "program": "dft", "known_error": "On molecular and organic crystals with hydrogen in our tests, none with a Hubbard U, it put 14 formation energies 0.1 eV per atom below their measured enthalpies, and made volumes 5% too small, on average. Its competing phases and elements may have used any of our builds. Put on one zero, their energies agreed within 0.13 meV per atom in nine of ten, but about one magnetic run in fifty ended in another state."}, "notes": ["The hull is built from a list of measured and predicted phases of these elements, in the same method. Most of those were relaxed by a learned potential and then loosely by DFT, which in a few left the potential's cell as it was.", "The formation energy leaves out zero-point energy, which matters with so much hydrogen.", "The cohesive energy is relative to free atoms, and not to free molecules.", "An organic compound can lie far above the hull and still keep, since its bonds change only over high barriers.", "The groups are judged by their atoms' distances, and leave out bonds to metals.", "A label such as C1 counts that element's sites, in the structure's order.", "The formation energy is relative to graphite, H₂ molecules and O₂ molecules.", "Our list of phases has no other structure of this formula, so none was compared.", "In a crystal of molecules, the gap in r²SCAN+rVV10 was typically 35 to 45% narrower than by G₀W₀ in our tests."], "values": {"formation_energy_eV_per_atom": -0.3, "energy_above_hull_meV_per_atom": 198, "cohesive_energy_eV_per_atom": 4.95, "band_gap_eV": 2.72, "gap_is_direct": false, "least_direct_gap_eV": 2.75, "density_g_per_cm3": 1.45, "volume_Å3_per_atom": 8.8, "magnetic_order": "none", "covalent_groups_of_non_metals_per_formula_unit": {"C15H16O5": 1}, "dimensions_of_bonding": 0, "is_polar": false, "nearest_neighbours_Å": {"C–H": 1.08, "C–O": 1.21, "C–C": 1.34}, "neighbours": {"C1": "3 C (1 at 1.38, 1 at 1.42 and 1 at 1.45 Å)", "C2, C10 and C11": "2 H at 1.09 to 1.10 Å (107 to 108° apart) and 2 C at 1.50 to 1.53 Å (C–C–C 109 to 111°)", "C3 and C14": "3 H at 1.09 Å and 1 C at 1.48 to 1.52 Å", "C4": "2 O at 1.22 and 1.40 Å and 1 C at 1.42 Å", "C5": "1 O at 1.48 Å and 3 C (1 at 1.51, 1 at 1.52 and 1 at 1.53 Å)", "C6": "3 C (1 at 1.34, 1 at 1.50 and 1 at 1.51 Å)", "C7": "1 H at 1.09 Å, 1 O at 1.45 Å and 2 C at 1.51 and 1.53 Å", "C8 and C13": "1 H at 1.08 Å and 2 C at 1.34 to 1.45 Å (C–C–C 118 to 121°)", "C9 and C12": "1 O at 1.33 to 1.35 Å and 2 C at 1.36 to 1.48 Å", "C15": "1 H at 1.09 Å and 2 O at 1.21 and 1.33 Å (O–C–O 125°)", "H1, H2, H3, H4, H5, H6, H7, H8, H9, H10, H11, H12, H13, H14, H15 and H16": "1 C at 1.08 to 1.10 Å", "O1, O3 and O4": "2 C at 1.33 to 1.48 Å (116 to 123° apart)", "O2 and O5": "1 C at 1.21 to 1.22 Å"}, "lowest_mixture_of_other_formulas": [{"formula": "H2O", "space_group": "R-3", "share_of_atoms": 0.417, "formation_energy_eV_per_atom": -1.067, "structure_is_from": "the Materials Project"}, {"formula": "C", "share_of_atoms": 0.375}, {"formula": "CH4", "space_group": "I-43m", "share_of_atoms": 0.208, "formation_energy_eV_per_atom": -0.258, "structure_is_from": "the Materials Project"}], "energy_above_that_mixture_meV_per_atom": 198}, "structure": {"cell": {"a": 7.13, "b": 8.935, "c": 10.482, "alpha": 95.27, "beta": 89.62, "gamma": 107.54}, "sites": [["C", "2i", 0.0045, 0.1792, 0.2097], ["C", "2i", 0.0069, 0.6967, 0.426], ["C", "2i", 0.0261, 0.2387, 0.8682], ["C", "2i", 0.0329, 0.336, 0.1779], ["C", "2i", 0.0578, 0.1421, 0.7476], ["C", "2i", 0.1306, 0.9846, 0.2955], ["C", "2i", 0.1406, 0.2401, 0.6367], ["C", "2i", 0.1583, 0.1341, 0.2703], ["C", "2i", 0.1795, 0.9302, 0.8099], ["C", "2i", 0.1835, 0.8349, 0.4746], ["C", "2i", 0.2784, 0.9298, 0.3639], ["C", "2i", 0.307, 0.7406, 0.8931], ["C", "2i", 0.3388, 0.8898, 0.8611], ["C", "2i", 0.4529, 0.6786, 0.9519], ["C", "2i", 0.4691, 0.3954, 0.6128], ["H", "2i", 0.0314, 0.8411, 0.0582], ["H", "2i", 0.0651, 0.3693, 0.495], ["H", "2i", 0.0529, 0.6149, 0.3576], ["H", "2i", 0.0785, 0.6976, 0.1495], ["H", "2i", 0.1638, 0.3253, 0.9024], ["H", "2i", 0.1341, 0.9114, 0.5457], ["H", "2i", 0.1919, 0.1657, 0.565], ["H", "2i", 0.2945, 0.2246, 0.2994], ["H", "2i", 0.2906, 0.792, 0.5214], ["H", "2i", 0.3379, 0.8537, 0.2975], ["H", "2i", 0.4017, 0.0319, 0.3978], ["H", "2i", 0.3953, 0.6279, 0.0406], ["H", "2i", 0.4099, 0.5112, 0.3382], ["H", "2i", 0.4823, 0.976, 0.8753], ["H", "2i", 0.4086, 0.2284, 0.028], ["H", "2i", 0.4808, 0.5847, 0.8874], ["O", "2i", 0.1295, 0.632, 0.8742], ["O", "2i", 0.1835, 0.4471, 0.1908], ["O", "2i", 0.2183, 0.0773, 0.7788], ["O", "2i", 0.3103, 0.3672, 0.6858], ["O", "2i", 0.4785, 0.3266, 0.5093]], "relaxed_in": "r²SCAN+rVV10", "before_relaxation": {"source": "a measured one from the Crystallography Open Database", "space_group": "P-1", "cell": {"a": 7.432, "b": 9.171, "c": 10.696, "alpha": 92.57, "beta": 92.08, "gamma": 107.8}, "sites": [["C", "2i", 0.0058, 0.1774, 0.212], ["C", "2i", 0.0105, 0.6981, 0.4239], ["C", "2i", 0.029, 0.2278, 0.8644], ["C", "2i", 0.0352, 0.3329, 0.181], ["C", "2i", 0.0555, 0.1383, 0.7469], ["C", "2i", 0.1278, 0.9837, 0.2972], ["C", "2i", 0.1331, 0.2385, 0.6389], ["C", "2i", 0.154, 0.1299, 0.2741], ["C", "2i", 0.1693, 0.9264, 0.8098], ["C", "2i", 0.1838, 0.8277, 0.4719], ["C", "2i", 0.2711, 0.9262, 0.3651], ["C", "2i", 0.2934, 0.7391, 0.893], ["C", "2i", 0.3228, 0.8843, 0.862], ["C", "2i", 0.4323, 0.6731, 0.9517], ["C", "2i", 0.4511, 0.3871, 0.6228], ["H", "2i", 0.0155, 0.8416, 0.0709], ["H", "2i", 0.0455, 0.3615, 0.5069], ["H", "2i", 0.0472, 0.6308, 0.3643], ["H", "2i", 0.0619, 0.7199, 0.154], ["H", "2i", 0.1477, 0.3015, 0.8922], ["H", "2i", 0.1485, 0.8908, 0.5358], ["H", "2i", 0.1742, 0.1762, 0.5759], ["H", "2i", 0.2692, 0.2029, 0.2981], ["H", "2i", 0.2763, 0.7855, 0.5097], ["H", "2i", 0.3205, 0.866, 0.3065], ["H", "2i", 0.3758, 0.0128, 0.3986], ["H", "2i", 0.3849, 0.628, 0.0279], ["H", "2i", 0.4411, 0.5377, 0.3437], ["H", "2i", 0.4421, 0.9561, 0.8745], ["H", "2i", 0.4499, 0.2473, 0.0299], ["H", "2i", 0.4521, 0.5958, 0.8951], ["O", "2i", 0.1194, 0.6331, 0.8729], ["O", "2i", 0.1806, 0.4388, 0.1961], ["O", "2i", 0.2094, 0.0733, 0.7794], ["O", "2i", 0.2967, 0.361, 0.6876], ["O", "2i", 0.4649, 0.3229, 0.5251]]}}, "measured": ["Measured at 296 K: a = 7.432 Å, b = 9.171 Å, c = 10.696 Å, α = 92.57°, β = 92.08° and γ = 107.80° (Robinson et al., Acta Crystallographica C, 1997; COD 2006676). The relaxed volume is 8.5% smaller. In the measured cell, the relaxed fractional coordinates put every atom but H within 0.20 Å of its measured place, and every H within 0.31 Å. A measured place of H is often rough, above all where it was found with X-rays, which hardly see H and put it too near the atom that it is bonded to."], "notes_on_the_results": {"notes": ["DFT reaches this structure both by itself and after a learned potential has taken the relaxation's first steps. No distortion of lower symmetry was looked for, except any that an order of spins or orbitals brings, so the crystal may be unstable against one.", "Its volume ends 8% smaller than in the measured structure from which it began. The calculation leaves out thermal and zero-point expansion.", "The strongest bonds, judged by their lengths, form separate C₁₅H₁₆O₅ groups, and the shortest contact between those is H–O at 2.15 Å. Between atoms other than H it is C–O at 2.82 Å.", "No moments survive from a start with parallel spins.", "The band gap is indirect, from a point near k = (0.18, 0.43, −0.17) to the zone-boundary point k = (0.5, −0.5, 0.5). The least direct gap lies at a point near k = (0.42, 0.35, −0.45). Here k is in the reciprocal axes of the conventional cell."]}, "run_times": {"relaxation_and_ground_state": ["The learned potential PET-MAD, first guess at the structure, which DFT may not use (72 atoms): 38 s on 4 vCPUs (Intel Xeon).", "r²SCAN+rVV10 single point, 2 runs (72 atoms, 18 k-points, spin-polarised): 24 to 31 s each on 16 vCPUs (Intel Xeon).", "r²SCAN+rVV10 relaxation, 4 runs (72 atoms): from 9 s (18 k-points, 2 steps) to 28 s (12 k-points, 15 steps) on 16 vCPUs, summing to 83 s.", "r²SCAN+rVV10 single point with band energies, 3 runs (72 atoms, 18 k-points): from 10 s (bands at 15 k-points) to 24 s (bands at 94 k-points) on 16 vCPUs (AMD EPYC), summing to 54 s.", "Together these used 54 vCPU-minutes."]}}